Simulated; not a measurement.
{"formula": "YAg3Te3", "space_group": "R-3", "property": "orbital make-up of the electronic states", "method": {"name": "r²SCAN+rVV10, with Löwdin's projections of the states", "program": "our DFT code", "known_error": "In our tests on 61 crystals, our DFT code and VASP agreed within 0.05 eV on a centre and 1 point on a share nine times in ten, but another choice of orbitals often changes a share by 10 to 60% of itself, and typically moves a centre by 0.1 eV, or by 0.3 for an early metal's d and 0.7 for a metal's p."}, "notes": ["Our DFT code projects the states on free atoms' orbitals, made orthogonal by Löwdin's method, and our own script averages over energy, so counts and shares are approximate.", "A shell's centre is the mean energy of the middle 80% of its filled states, over all its element's atoms, and its marks are the means around their 10% and 90% points. Its count includes its share of the bonds, so a formally empty shell has one too.", "Energies are from the valence-band top, and states are counted down to −12 eV, or −17 for Y 4d, Te 5s and Te 5p. A shell may have gaps between its marks, so its centre is a mean and needn't be a level. Weight in a distant band can pull a mark far out, and the centre too.", "The shares of the highest filled and the lowest empty state are means over any states that are degenerate with them. Those within 0.3 eV can differ, since a flatter band nearby can outweigh that state.", "The rest of the states lies in shells that aren't named, such as most elements' outer s, or in no orbital, as between the atoms. At the lowest empty state it is so large that the named shells are a poor description. Most metals' empty p shells aren't projected on, so their neighbours' counts and shares take in part of that weight.", "The d shell of Y is wide enough to take in part of the neighbours' states, so its weight in the filled states can be too high.", "These states are calculated without spin–orbit coupling, which would split Te 5p.", "The remaining notes are on the crystal's structure and ground state.", "r²SCAN+rVV10 puts Cu's and Ag's filled d levels too high, so such a compound's gap is typically 0.6 to 1.1 eV too narrow, and can close.", "With spin–orbit coupling a gap in r²SCAN+rVV10 is usually too narrow, so it needn't be nearer the real one than the gap without."], "structure": {"cell": {"a": 7.726, "c": 21.998}, "sites": [["Ag", "18f", 0.0058, 0.3626, 0.3693], ["Y", "6c", 0, 0, 0.1677], ["Te", "18f", 0.0007, 0.3187, 0.5734]], "relaxed_in": "r²SCAN+rVV10", "starting_structure": "a calculated one from the Open Quantum Materials Database"}, "values": {"filled_shells": {"Ag 4d": {"electrons_per_atom": 9.9, "centre_eV": -4.35, "lower_mark_eV": -5.2, "upper_mark_eV": -2.8}, "Y 4d": {"electrons_per_atom": 1.9, "centre_eV": null, "lower_mark_eV": null, "upper_mark_eV": -1.1}, "Te 5s": {"electrons_per_atom": 1.8, "centre_eV": -11.41, "lower_mark_eV": -11.8, "upper_mark_eV": -8.4}, "Te 5p": {"electrons_per_atom": 4.7, "centre_eV": -2.83, "lower_mark_eV": -5.2, "upper_mark_eV": -0.9}}, "shares_within_0.3_eV_of_the_valence_band_top_percent": {"Te 5p": 79, "Ag 4d": 14, "Y 4d": 3, "Te 5s": 1, "the rest": 4}, "shares_within_0.3_eV_of_the_conduction_band_bottom_percent": {"Y 4d": 70, "Te 5p": 7, "Ag 4d": 3, "Te 5s": 2, "the rest": 18}, "shares_of_the_highest_filled_state_percent": {"Te 5p": 85, "Ag 4d": 13, "the rest": 2}, "shares_of_the_lowest_empty_state_percent": {"Y 4d": 31, "Te 5s": 21, "Te 5p": 4, "the rest": 44}}, "ground_state": {"method": "r²SCAN+rVV10", "program": "our DFT code", "energy_above_hull_meV_per_atom": 11, "magnetic_order": "none"}, "notes_on_the_results": {"notes": ["Part of Y 4d lies far down, among the s bands, which pull its lower mark down to −9.2 eV, and can pull its centre too, which comes out at −3.09 eV, so neither is given as a value."]}, "run_times": {"this_property": ["Our DFT code, r²SCAN+rVV10 single point with density of states (14 atoms, 4×4×4 k-mesh, 9×9×9 k-mesh for the density of states): 52 s on 16 vCPUs (AMD EPYC)."]}}